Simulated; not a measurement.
{"material": "amorphous SiO₂/largely crystalline HfO₂ with an oxide layer of 75% Ca and 25% W", "family": "dipole layers between amorphous silica and largely crystalline hafnia", "design": {"dopant": "W", "codopant": "Ca", "share": 75}, "added_cations_1e14_per_cm2": {"Ca": 5.44, "W": 1.81}, "method": "Learned potentials made this structure. NEP89 quenched the two films, and PET-MAD relaxed them, and then, with every mass set to 25 u, melted the middle of the stack at 5000 K, held it at 3200 K for 4.5 ps, cooled it to 1400 K in 9 ps and then to 100 K, and relaxed it. r²SCAN at 500 eV (PAW, Γ point, dipole correction) then relaxed it for up to 12 steps, towards 0.12 eV/Å. Atoms tagged 0 stayed where the potentials put them, and those tagged 2 moved as one body. The undoped stacks' and crystalline oxides' values were calculated beforehand in the DFT code, with the same PAW files. A threshold shift is the vacuum step of a blank, which is the same stack with a layer of HfO₂, less this stack's.", "check_against_measurements": "This method missed its check: for six elements, differences between mean shifts were 0.32 V off, where 0.25 was allowed and predicting no change gives 0.44. That supports a large change's direction, and not its size. The other quantities are unchecked. No measured shift was compared for Ca. No measured shift was compared for W.", "limits": "There is no silicon channel, gate metal or fixed charge, and the layer was put at the interface by hand. The potentials have no explicit long-range electrostatics. PET-MAD's energies favour large dipoles more than r²SCAN's do, so it probably exaggerates differences between layers. The slab's free faces can set its gap. The melt's height is fixed by an assumed volume for each oxide, which the added thickness mostly repeats.", "note": "This is one small glass. Its step scatters from glass to glass by 0.6 to 1.2 V, depending on the layer, so only the mean of many is a prediction. A state's shares are as the DFT code divides it among the atoms, and another division would give other shares.", "zero_of_the_shifts": "The blank only adds HfO₂ to HfO₂, which should shift nothing, yet its vacuum step lies 0.26 ± 0.05 V from that of the stack with no layer, for an unknown cause. So the zero of these shifts is unsure by about that much, and those from the blank were mostly more negative than the measured ones.", "threshold_shift_of_all_cells_V": {"mean": -0.67, "standard_error": 0.084, "cells": 128, "mean_from_the_stack_with_no_layer": -0.406}, "r2SCAN": {"vacuum_step_hafnia_less_silica_eV": -0.567, "slab_gap_eV": 3.436, "highest_filled_state_shares": {"Si": 0.03, "O": 0.95, "Hf": 0.0, "Ca": 0.01, "W": 0.0}, "lowest_empty_state_shares": {"Si": 0.01, "O": 0.37, "Hf": 0.02, "Ca": 0.01, "W": 0.59}, "threshold_shift_V": -1.575, "largest_force_left_eV_per_angstrom": 0.084, "dopants": {"Ca": {"effective_coordination_number": 4.81, "oxygen_bond_angstrom": 2.351, "share_of_its_oxygens_on_Si": 0.64, "share_of_its_oxygens_on_Hf": 0.28}, "W": {"effective_coordination_number": 4.56, "oxygen_bond_angstrom": 1.839, "share_of_its_oxygens_on_Si": 0.2, "share_of_its_oxygens_on_Hf": 0.6}}, "Si_O_Si_bridges": 42, "oxygens_on_one_Si": 12, "O_O_bonds": 0}, "structure_from_the_learned_potentials": {"cell_angstrom": [10.5, 10.5, 29.0], "elements": "Si Si O O O Si O Si Si O O Si O O Si O O O O O O Si O O Si Si Si Si O O O Si O O O O Si O Si O O O O O Si O O O Si O O Si O Si O O Si O O O Si O Si O O O O O Si O Si O Hf O Hf O O O O O O O O O Hf Hf Hf Hf O O O O O O O Hf Hf Hf O O O O O Hf Hf O O O O Hf O Hf O O O Hf O Hf Hf O Hf O O Hf O O O O Hf Hf Hf O Hf O O O O O Hf O Hf O O O O O Ca Ca W O O W O O O Ca Ca Ca O Ca O O O O", "tags": "11010011101110000100101101000010011000100000001101111100010111110011101111111111112121212122211211222122222122221212212212121221212111212111122211111111111111111111", "positions_angstrom": [[1.09, 3.914, 10.096], [5.66, 7.52, 9.41], [6.332, 1.3, 5.088], [6.8, 5.447, 13.855], [5.314, 8.679, 8.296], [4.929, 1.329, 5.942], [6.216, 2.936, 13.078], [8.629, 3.708, 10.386], [2.764, 9.885, 13.02], [9.841, 3.925, 6.815], [10.146, 4.337, 10.723], [9.034, 0.979, 11.618], [1.984, 3.022, 11.132], [1.359, 10.039, 5.335], [8.41, 9.022, 7.282], [3.289, 8.158, 5.515], [5.456, 6.79, 6.312], [8.57, 2.113, 10.539], [3.045, 9.826, 7.528], [9.927, 9.384, 6.853], [4.355, 6.612, 9.876], [8.284, 3.799, 7.277], [1.244, 6.357, 12.33], [0.215, 10.013, 9.45], [10.483, 0.13, 5.98], [9.119, 8.26, 14.801], [7.74, 1.018, 5.863], [6.879, 6.454, 7.006], [4.402, 2.863, 6.022], [0.426, 1.409, 6.85], [1.456, 9.076, 12.44], [3.821, 6.833, 6.294], [3.861, 0.31, 5.252], [3.423, 3.422, 13.44], [8.176, 1.26, 12.996], [8.003, 7.577, 6.677], [0.567, 2.962, 7.242], [3.082, 6.84, 7.773], [0.46, 7.755, 12.237], [7.867, 2.301, 6.849], [8.279, 9.181, 8.874], [9.19, 0.723, 5.109], [6.716, 6.516, 8.625], [3.444, 5.372, 5.668], [4.472, 10.071, 8.301], [1.948, 3.514, 6.667], [5.881, 0.671, 14.277], [4.232, 10.443, 9.86], [2.856, 9.693, 5.898], [9.954, 0.209, 19.011], [7.897, 4.433, 11.652], [3.349, 5.757, 8.928], [5.977, 8.486, 10.696], [6.542, 1.333, 13.014], [8.104, 3.951, 8.869], [0.556, 2.949, 8.86], [3.469, 4.04, 6.617], [9.24, 9.83, 15.012], [7.447, 10.14, 6.644], [2.121, 5.466, 19.154], [6.481, 4.473, 12.537], [2.556, 1.0, 12.689], [2.183, 2.651, 12.805], [0.056, 1.081, 11.999], [3.98, 4.497, 8.123], [5.157, 0.792, 7.476], [2.025, 5.19, 9.691], [8.596, 10.007, 11.168], [5.15, 9.835, 11.129], [7.414, 4.981, 6.581], [9.479, 9.237, 10.035], [10.066, 7.909, 10.861], [7.829, 4.484, 19.889], [5.546, 8.373, 16.231], [7.655, 9.854, 19.593], [0.856, 3.176, 18.2], [9.679, 5.588, 19.536], [4.368, 3.292, 17.996], [4.139, 8.959, 18.41], [2.654, 7.873, 16.687], [5.878, 3.648, 20.224], [9.218, 8.58, 20.31], [2.384, 9.537, 23.903], [5.56, 0.724, 19.747], [2.382, 2.853, 22.378], [3.502, 9.699, 16.447], [5.881, 8.102, 22.383], [9.17, 6.901, 18.04], [4.132, 6.699, 21.897], [6.809, 2.634, 16.156], [9.383, 9.534, 23.908], [7.631, 9.221, 22.09], [2.381, 1.477, 23.85], [7.776, 8.505, 18.044], [2.451, 8.415, 20.302], [4.134, 0.188, 23.475], [2.61, 7.297, 18.524], [0.801, 1.276, 17.969], [2.382, 6.728, 23.853], [0.632, 9.221, 22.087], [0.635, 6.7, 21.896], [7.31, 6.169, 18.861], [0.632, 3.971, 22.085], [5.882, 2.854, 22.378], [7.633, 0.187, 23.476], [2.38, 4.286, 23.904], [7.63, 6.701, 21.897], [9.074, 4.956, 17.009], [4.131, 1.45, 21.894], [7.632, 5.437, 23.476], [0.634, 1.449, 21.892], [9.382, 2.853, 22.377], [9.385, 3.201, 20.349], [5.883, 4.282, 23.907], [4.865, 0.756, 16.856], [4.132, 5.437, 23.478], [7.633, 1.449, 21.893], [5.891, 7.508, 18.203], [0.633, 5.437, 23.475], [9.382, 6.724, 23.85], [0.55, 9.321, 19.893], [4.132, 3.971, 22.09], [2.463, 3.228, 20.346], [9.382, 8.103, 22.382], [4.45, 6.262, 18.836], [4.135, 9.224, 22.086], [9.382, 1.473, 23.846], [7.623, 3.293, 18.326], [2.383, 8.104, 22.38], [3.975, 10.115, 20.042], [0.633, 0.188, 23.474], [6.02, 8.605, 20.092], [3.989, 4.34, 19.567], [9.9, 7.625, 13.499], [5.882, 9.531, 23.912], [7.43, 0.556, 18.069], [9.383, 4.284, 23.905], [3.134, 9.67, 14.521], [5.956, 1.987, 18.182], [1.903, 0.453, 16.582], [0.655, 4.204, 19.822], [5.883, 1.471, 23.845], [7.633, 3.971, 22.088], [5.879, 6.722, 23.853], [6.136, 5.945, 16.492], [4.002, 9.339, 12.128], [1.635, 0.665, 10.404], [4.751, 2.465, 15.147], [6.078, 6.865, 14.982], [2.145, 0.301, 19.388], [9.431, 7.345, 16.085], [8.513, 3.338, 16.447], [5.29, 5.018, 11.703], [9.657, 1.928, 16.638], [0.536, 7.862, 18.52], [7.056, 10.205, 15.991], [3.428, 5.64, 12.58], [10.027, 4.938, 13.233], [4.523, 6.836, 14.184], [10.167, 1.299, 14.375], [8.862, 3.593, 14.708], [0.852, 3.1, 13.567], [6.011, 0.587, 11.645], [7.476, 8.02, 14.454]]}, "structure_after_r2SCAN": {"cell_angstrom": [10.5, 10.5, 29.0], "elements": "Si Si O O O Si O Si Si O O Si O O Si O O O O O O Si O O Si Si Si Si O O O Si O O O O Si O Si O O O O O Si O O O Si O O Si O Si O O Si O O O Si O Si O O O O O Si O Si O Hf O Hf O O O O O O O O O Hf Hf Hf Hf O O O O O O O Hf Hf Hf O O O O O Hf Hf O O O O Hf O Hf O O O Hf O Hf Hf O Hf O O Hf O O O O Hf Hf Hf O Hf O O O O O Hf O Hf O O O O O Ca Ca W O O W O O O Ca Ca Ca O Ca O O O O", "tags": "11010011101110000100101101000010011000100000001101111100010111110011101111111111112121212122211211222122222122221212212212121221212111212111122211111111111111111111", "positions_angstrom": [[1.027, 3.925, 10.116], [5.646, 7.521, 9.415], [6.332, 1.3, 5.088], [6.722, 5.468, 13.837], [5.314, 8.679, 8.296], [4.929, 1.329, 5.942], [6.112, 2.952, 13.047], [8.552, 3.724, 10.409], [2.644, 9.868, 13.048], [9.841, 3.925, 6.815], [10.073, 4.341, 10.717], [8.907, 0.98, 11.655], [1.876, 3.039, 11.195], [1.359, 10.039, 5.335], [8.41, 9.022, 7.282], [3.289, 8.158, 5.515], [5.456, 6.79, 6.312], [8.467, 2.133, 10.586], [3.045, 9.826, 7.528], [9.927, 9.384, 6.853], [4.351, 6.604, 9.858], [8.284, 3.799, 7.277], [1.075, 6.328, 12.403], [0.171, 10.03, 9.496], [10.483, 0.13, 5.98], [8.922, 8.235, 14.836], [7.74, 1.018, 5.863], [6.879, 6.454, 7.006], [4.402, 2.863, 6.022], [0.426, 1.409, 6.85], [1.321, 9.054, 12.519], [3.821, 6.833, 6.294], [3.861, 0.31, 5.252], [3.262, 3.386, 13.526], [8.037, 1.226, 13.028], [8.003, 7.577, 6.677], [0.567, 2.962, 7.242], [3.082, 6.84, 7.773], [0.32, 7.741, 12.299], [7.867, 2.301, 6.849], [8.279, 9.181, 8.874], [9.19, 0.723, 5.109], [6.716, 6.516, 8.625], [3.444, 5.372, 5.668], [4.472, 10.071, 8.301], [1.948, 3.514, 6.667], [5.706, 0.7, 14.297], [4.206, 10.457, 9.843], [2.856, 9.693, 5.898], [9.657, -0.006, 19.019], [7.779, 4.472, 11.63], [3.336, 5.751, 8.933], [5.907, 8.489, 10.716], [6.401, 1.352, 13.046], [8.104, 3.951, 8.869], [0.556, 2.949, 8.86], [3.469, 4.04, 6.617], [9.06, 9.797, 15.092], [7.447, 10.14, 6.644], [1.86, 5.282, 19.082], [6.359, 4.495, 12.538], [2.405, 0.988, 12.749], [2.02, 2.636, 12.872], [-0.071, 1.08, 12.039], [3.98, 4.497, 8.123], [5.157, 0.792, 7.476], [2.0, 5.179, 9.694], [8.501, 10.016, 11.162], [5.058, 9.831, 11.141], [7.414, 4.981, 6.581], [9.432, 9.249, 10.068], [9.984, 7.919, 10.893], [7.595, 4.354, 19.91], [5.324, 8.276, 16.235], [7.445, 9.686, 19.578], [0.609, 2.966, 18.222], [9.421, 5.42, 19.528], [4.117, 3.177, 17.925], [3.889, 8.786, 18.385], [2.385, 7.779, 16.647], [5.611, 3.412, 20.16], [8.972, 8.348, 20.286], [2.125, 9.304, 23.878], [5.253, 0.581, 19.74], [2.122, 2.62, 22.352], [3.233, 9.622, 16.478], [5.622, 7.869, 22.358], [8.914, 6.755, 18.04], [3.873, 6.465, 21.872], [6.562, 2.551, 16.189], [9.124, 9.3, 23.882], [7.372, 8.987, 22.065], [2.122, 1.244, 23.824], [7.521, 8.375, 18.026], [2.195, 8.201, 20.275], [3.875, -0.046, 23.449], [2.356, 7.126, 18.461], [0.491, 1.083, 17.956], [2.123, 6.494, 23.827], [0.373, 8.987, 22.062], [0.376, 6.466, 21.871], [7.056, 6.039, 18.89], [0.373, 3.737, 22.059], [5.623, 2.621, 22.352], [7.374, -0.047, 23.45], [2.121, 4.052, 23.879], [7.371, 6.467, 21.871], [8.868, 4.852, 17.019], [3.872, 1.216, 21.868], [7.373, 5.204, 23.451], [0.375, 1.215, 21.866], [9.123, 2.62, 22.352], [9.134, 3.031, 20.334], [5.624, 4.048, 23.881], [4.618, 0.638, 16.898], [3.873, 5.204, 23.453], [7.374, 1.216, 21.868], [5.642, 7.37, 18.199], [0.374, 5.203, 23.45], [9.124, 6.491, 23.825], [0.302, 9.117, 19.88], [3.873, 3.738, 22.064], [2.217, 3.064, 20.326], [9.123, 7.87, 22.356], [4.197, 6.099, 18.782], [3.876, 8.99, 22.061], [9.123, 1.24, 23.821], [7.408, 3.194, 18.331], [2.124, 7.87, 22.355], [3.736, 9.908, 20.036], [0.374, -0.046, 23.448], [5.751, 8.454, 20.08], [3.72, 4.184, 19.511], [9.714, 7.642, 13.52], [5.622, 9.298, 23.886], [7.175, 0.45, 18.112], [9.124, 4.05, 23.879], [3.091, 9.638, 14.525], [5.724, 1.891, 18.259], [1.614, 0.353, 16.526], [0.411, 4.032, 19.818], [5.624, 1.238, 23.819], [7.374, 3.738, 22.062], [5.62, 6.489, 23.827], [6.005, 5.866, 16.468], [3.84, 9.361, 12.075], [1.558, 0.686, 10.474], [4.479, 2.376, 15.265], [5.911, 6.84, 14.99], [1.87, 0.079, 19.335], [9.2, 7.258, 16.081], [8.263, 3.242, 16.456], [5.136, 5.032, 11.742], [9.377, 1.808, 16.663], [0.29, 7.684, 18.494], [6.815, 10.147, 16.004], [3.245, 5.554, 12.648], [9.831, 4.925, 13.332], [4.365, 6.76, 14.184], [9.993, 1.266, 14.427], [8.659, 3.483, 14.726], [0.683, 3.093, 13.615], [5.896, 0.582, 11.681], [7.278, 8.042, 14.476]]}, "run_times": ["melt and quench of 2 cells with the learned potential PET-MAD, 64 runs (164 atoms): 2,000 to 4,723 s each on 4 vCPUs (AMD EPYC, Intel Xeon).", "r²SCAN relaxation, 128 runs (164 atoms): 108 to 701 s each on 16 vCPUs (AMD EPYC, Intel Xeon).", "HSE06 single point, 4 runs (164 atoms): 412 to 460 s each on 16 vCPUs (AMD EPYC)."]}